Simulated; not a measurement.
{"formula": "Cu3TaNbO8", "space_group": "P1", "property": "magnetic ground state among collinear orders", "method": {"name": "r²SCAN", "program": "dft", "known_error": "On insulators without a U in our tests, it told rightly whether a magnet has a net moment or is an antiferromagnet in 124 of 135, missed measured ordered moments by 0.4 μB on average, and gave an order to 9 of 22 that really have none. Its competing phases and elements may have used any of our builds. Put on one zero, their energies agreed within 0.13 meV per atom in nine of ten, but about one magnetic run in fifty ended in another state."}, "notes": ["The moments are spins alone, and a site's is that within a sphere whose radius is about 0.4 of its atom's shortest bond.", "A label such as Cu1 counts that element's sites, in the structure's order.", "The values with spin–orbit coupling rest on a further run, with no atom moved and the spins started along c. All the others leave it out."], "caution": "Some of these results are doubtful; see the notes after them.", "values": {"magnetic_order": "antiferromagnetic", "kind_of_order_is_decided_in_this_method": true, "net_moment_μB_per_formula_unit": 0.0, "site_moments_μB": {"Cu1": [0.67, -0.67], "Cu2": [0.66, -0.66], "Cu3": [0.67, -0.67], "O1": [0.07, -0.07], "O2": [0.1, -0.1], "O3": [0.16, -0.16], "O4": [0.04, -0.04], "O5": [0.05, -0.05], "O6": [0.16, -0.16], "O7": [0.1, -0.1], "O8": [0.06, -0.06]}, "with_spin_orbit": {"sizes_of_spin_moments_μB": {"Cu": 0.67, "O": {"from": 0.04, "to": 0.16}}}, "without_it_on_the_same_k_points": {"sizes_of_spin_moments_μB": {"Cu": 0.67, "O": {"from": 0.04, "to": 0.16}}}, "list_of_orders": [{"order": "the ground state's order (spins opposed in none of the Cu1–Cu3 pairs at 2.91 Å, all of the Cu1–Cu2 pairs at 3.06 Å, all at 3.13 Å and none of the Cu2–Cu3 pairs at 4.52 Å)", "energy_meV_per_magnetic_atom": -9.6}, {"order": "spins opposed in none of the Cu1–Cu3 pairs at 2.91 Å, none of the Cu1–Cu2 pairs at 3.06 Å, all at 3.13 Å and none of the Cu2–Cu3 pairs at 4.52 Å", "energy_meV_per_magnetic_atom": -8.7}, {"order": "spins opposed in none of the Cu1–Cu3 pairs at 2.91 Å, none of the Cu1–Cu2 pairs at 3.06 Å, all at 3.13 Å and all of the Cu2–Cu3 pairs at 4.52 Å", "energy_meV_per_magnetic_atom": -8.5}, {"order": "spins opposed in all of the Cu1–Cu3 pairs at 2.91 Å, none of the Cu1–Cu2 pairs at 3.06 Å, none at 3.13 Å and all of the Cu2–Cu3 pairs at 4.52 Å", "energy_meV_per_magnetic_atom": -8.3}, {"order": "parallel spins", "energy_meV_per_magnetic_atom": 0}]}, "structure": {"cell": {"a": 5.191, "b": 5.453, "c": 6.028, "alpha": 73.53, "beta": 82.71, "gamma": 66.31}, "sites": [["Cu", "1a", 0, 0, 0], ["Cu", "1a", 0.0777, 0.8587, 0.5204], ["Cu", "1a", 0.5384, 0.9296, 0.7612], ["Ta", "1a", 0.3161, 0.3922, 0.1093], ["Nb", "1a", 0.7601, 0.4669, 0.415], ["O", "1a", 0.1759, 0.1898, 0.3913], ["O", "1a", 0.2743, 0.1857, 0.928], ["O", "1a", 0.3005, 0.7264, 0.8616], ["O", "1a", 0.3675, 0.6135, 0.3585], ["O", "1a", 0.7095, 0.2406, 0.1615], ["O", "1a", 0.7781, 0.1307, 0.6601], ["O", "1a", 0.8032, 0.6736, 0.5934], ["O", "1a", 0.9031, 0.6653, 0.1315]], "relaxed_in": "r²SCAN", "starting_structure": "a calculated one from the Materials Project"}, "ground_state": {"method": "r²SCAN", "program": "dft", "energy_above_hull_meV_per_atom": 35}, "notes_on_the_results": {"notes": ["By their coarse meshes of k-points, the list's energies can be several meV off.", "Spins are parallel out to 2.92 Å, and opposed in all of the Cu1–Cu2 pairs at 3.05 Å and in all at 3.14 Å.", "This is the lowest state found from 33 collinear starts. The list's distances and energies, per Cu, are from rougher runs with fewer k-points, on the structure relaxed from parallel spins. With the two compared states relaxed and with the full k-points, this state lies 9.8 meV per Cu below parallel spins. The list leaves out further states, from −8.3 up.", "Without a U, the gap in r²SCAN of a compound with moments on an open d shell can be several times too narrow."]}}